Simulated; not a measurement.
{"formula": "RaV(PO4)2", "space_group": "C2/m", "property": "relaxed structure and formation energy", "method": {"name": "r²SCAN+U (U = 1 eV on V)", "program": "dft", "known_error": "On oxides and halides with a U in our tests, it missed measured formation enthalpies by 0.03 eV per atom and volumes by 1% on average."}, "notes": ["DFT took every step of the relaxation. No distortion of lower symmetry was looked for, except any that an order of spins or orbitals brings, so the crystal may be unstable against one.", "The values with spin–orbit coupling rest on a further run, with no atom moved and the spins started along c. All the others leave it out.", "The hull is built from a list of measured and predicted phases of these elements, in the same method. Most of those were relaxed by a learned potential and then loosely by DFT, which in a few left the potential's cell as it was.", "The energies of the metals with a U, and of O₂, F₂ and Cl₂, each have a shift that is fitted to measured formation enthalpies.", "A label such as O1 counts that element's sites, in the structure's order.", "The formation energy is relative to bcc Ra, V's fitted energy, black P (measured enthalpies usually start from red P or else from white P, which lies higher) and O₂'s fitted energy.", "Our list of phases has no other structure of this formula, so none was compared.", "Nearly all the compounds of Ra from which the hull is built are copies of like elements' compounds, so a missing competing phase is likelier than usual.", "Radium has no stable isotope, so this crystal is radioactive.", "Its gap is called direct or indirect in the zone of the magnetic cell, which is twice as large as the crystal's primitive cell and folds its bands.", "In our tests on six oxides and oxyhalides of Ti or V with one d electron, the gap in r²SCAN with a U was 0.1 to 0.7 eV too narrow in three, but about 0.8 too wide in the three whose measured gaps are only 0.1 to 0.2 eV.", "r²SCAN+U can choose the wrong magnetic order, or give one to a crystal that really has none.", "A U can give moments to a compound with one d electron that really has none, as it does the metal SrVO₃, and VO₂, whose ions really pair."], "caution": "Some of these results are doubtful; see the notes after them.", "values": {"formation_energy_eV_per_atom": -2.794, "energy_above_hull_meV_per_atom": 0, "band_gap_eV": 1.39, "gap_is_direct": false, "least_direct_gap_eV": 1.45, "density_g_per_cm3": 4.61, "volume_Å3_per_atom": 14.02, "magnetic_order": "antiferromagnetic", "kind_of_order_is_decided_in_this_method": true, "net_moment_μB_per_formula_unit": 0.0, "formation_energy_with_spin_orbit_eV_per_atom": -2.793, "band_gap_with_spin_orbit_eV": 1.39, "dimensions_of_bonding": 3, "is_polar": false, "nearest_neighbours_Å": {"P–O": 1.52, "V–O": 1.84, "Ra–O": 2.86}, "neighbours": {"Ra": "10 O (2 at 2.86, 4 at 2.89 and 4 at 3.11 Å)", "V": "6 O (2 at 1.84 and 4 at 1.96 Å) [VO₆ octahedron, angles 86 to 94°]", "P": "4 O (1 at 1.52, 2 at 1.54 and 1 at 1.55 Å)", "O1": "1 P at 1.55 Å and 1 V at 1.84 Å (P–O–V 150°)", "O2": "1 P at 1.52 Å and 3 Ra (1 at 2.86 and 2 at 3.11 Å)", "O3": "1 P at 1.54 Å, 1 V at 1.96 Å (P–O–V 139°) and 1 Ra at 2.89 Å"}, "shortest_distances_of_other_pairs_Å": {"Ra–V": 3.97}, "lowest_mixture_of_other_formulas": [{"formula": "RaV2(P2O7)2", "space_group": "P-1", "share_of_atoms": 0.35, "formation_energy_eV_per_atom": -2.701, "structure_is_by_analogy": true}, {"formula": "VO(PO4)", "space_group": "P4/n", "share_of_atoms": 0.233, "formation_energy_eV_per_atom": -2.397, "structure_is_from": "the Materials Project"}, {"formula": "Ra2VO(PO4)2", "space_group": "C2/c", "share_of_atoms": 0.233, "formation_energy_eV_per_atom": -2.959, "structure_is_by_analogy": true}, {"formula": "Ra2P2O7", "space_group": "Pnma", "share_of_atoms": 0.183, "formation_energy_eV_per_atom": -3.057, "structure_is_by_analogy": true}], "energy_above_that_mixture_meV_per_atom": -38}, "structure": {"cell": {"a": 8.182, "b": 5.211, "c": 7.931, "beta": 95.57}, "sites": [["Ra", "2a", 0, 0, 0], ["V", "2c", 0, 0, 0.5], ["P", "4i", 0.3692, 0, 0.6994], ["O", "4i", 0.2227, 0, 0.5606], ["O", "4i", 0.3179, 0, 0.8779], ["O", "8j", 0.0273, 0.2576, 0.3249]], "relaxed_in": "r²SCAN+U (U = 1 eV on V)", "before_relaxation": {"source": "a guess, made by putting other elements into another crystal's structure, with its cell estimated from like compounds, by learned potentials and a fit to DFT's volumes", "space_group": "C2/m", "cell": {"a": 8.201, "b": 5.246, "c": 7.842, "beta": 95.04}, "sites": [["Ra", "2a", 0, 0, 0], ["V", "2c", 0, 0, 0.5], ["P", "4i", 0.3694, 0, 0.7063], ["O", "4i", 0.2227, 0, 0.5641], ["O", "4i", 0.316, 0, 0.8876], ["O", "8j", 0.0271, 0.2573, 0.3191]]}}, "notes_on_the_results": {"notes": ["Through its 10 O, Ra shares edges with 6 Ra, 2 V and 4 P, and corners with 2 P. Through its 6 O, V shares edges with 2 Ra, and corners with 6 P. Through its 4 O, P shares edges with 2 Ra, and corners with 1 Ra and 3 V.", "The relaxed crystal is itself among the listed phases, one built by analogy with a form of BaVP₂O₈.", "Occupations of the d shells' natural orbitals, out of 1 for each spin, with U = 1 eV on V: V, majority 0.99, 0.33, 0.29, 0.23, 0.21 and minority 0.29, 0.26, 0.18, 0.17, 0.10.", "The electrons with a U may settle in several states, and this is the lowest that a search found in this cell."]}, "run_times": {"relaxation_and_ground_state": ["r²SCAN+U single point, 13 runs: from 17 s (12 atoms, 48 k-points, light settings) to 78 s (12 atoms, 63 k-points, spin-polarised) on 4 vCPUs (Intel Xeon), summing to 7.9 min.", "r²SCAN+U single point, 4 runs (spin-polarised): from 8 s (24 atoms, 24 k-points, light settings) to 69 s (24 atoms, 128 k-points) on 16 vCPUs, summing to 2.1 min.", "r²SCAN+U search for the lowest filling of the orbitals, 2 runs (spin-polarised, light settings): 24 s (12 atoms, 18 k-points) and 35 s (24 atoms, 12 k-points) on 4 vCPUs (Intel Xeon).", "r²SCAN+U relaxation (12 atoms, 63 k-points, spin-polarised, 10 steps): 72 s on 16 vCPUs (Intel Xeon).", "r²SCAN+U single point with band energies, 3 runs (24 atoms, spin-polarised): from 33 s (24 k-points, bands at 13 k-points) to 3.3 min (128 k-points, bands at 146 k-points) on 16 vCPUs, summing to 4.7 min.", "r²SCAN+U+SOC single point with band energies (24 atoms, 24 k-points, bands at 13 k-points): 96 s on 16 vCPUs (AMD EPYC).", "Together these used 3.2 vCPU-hours."]}}